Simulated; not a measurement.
{"formula": "AgPdCl3", "space_group": "C2/m", "property": "spin–orbit splittings at the band edges", "method": {"name": "r²SCAN with spin–orbit coupling", "program": "dft", "known_error": "In our tests on 11 semiconductors with no atom heavier than tellurium, r²SCAN's split-off energies were typically 5% under the measured ones (in Carrier and Wei, arXiv:cond-mat/0403409), while its gaps are usually too narrow, and its spin splittings have had only one test against measurement (Sakano et al., arXiv:1205.3005)."}, "notes": ["The bands, and so the gap, were made self-consistent with spin–orbit coupling, with no atom moved.", "The crystal has an inversion, which with time reversal keeps every level twofold, so no band's spins are split.", "Coordinates of k are in the reciprocal axes of the conventional cell.", "The remaining notes are on the crystal's structure and ground state.", "r²SCAN+rVV10 puts Cu's and Ag's filled d levels too high, so such a compound's gap is typically 1 to 2 eV too narrow, and can close."], "values": {"r²SCAN_gap_without_the_coupling_eV": 0.82, "r²SCAN_gap_with_the_coupling_eV": 0.81, "valence_top_at": "near k = (0, 0.42, 0)", "conduction_bottom_at": "Γ", "valence_spin_splitting_meV": 0, "valence_spin_splitting_coefficient_α_eV_Å": 0, "conduction_spin_splitting_meV": 0, "conduction_spin_splitting_coefficient_α_eV_Å": 0}, "structure": {"cell": {"a": 11.234, "b": 10.242, "c": 3.858, "beta": 96.42}, "sites": [["Ag", "4i", 0.1145, 0, 0.7202], ["Pd", "4g", 0, 0.3336, 0], ["Cl", "4i", 0.373, 0, 0.7701], ["Cl", "8j", 0.133, 0.1769, 0.2263]], "relaxed_in": "r²SCAN+rVV10", "starting_structure": "a calculated one from the Alexandria database"}, "ground_state": {"method": "r²SCAN+rVV10", "program": "dft", "energy_above_hull_meV_per_atom": 34, "magnetic_order": "none"}, "notes_on_the_results": {"notes": ["Without the coupling, neither edge is a threefold level that lies clear of the other bands, so no split-off energy is given.", "The remaining notes are on the crystal's structure and ground state.", "The crystal's relaxation began in space group P-1 with 10 atoms in the primitive cell, and ended within 0.03 Å of the higher symmetry of space group C2/m.", "The crystal's strongest bonds, judged by their lengths, formed chains before its relaxation, and now form a three-dimensional network."]}, "run_times": {"this_property": ["r²SCAN single point (10 atoms, 48 k-points): 17 s on 4 vCPUs (Intel Xeon).", "r²SCAN single point (10 atoms, 180 k-points): 13 s on 16 vCPUs (Intel Xeon).", "r²SCAN single point with band energies, 2 runs (10 atoms, 96 k-points): 10 s (bands at 45 k-points) and 13 s (bands at 287 k-points) on 16 vCPUs (Intel Xeon).", "r²SCAN+SOC single point with band energies (10 atoms, 72 k-points, with a search for the band edges over many further k-points): 26 s on 16 vCPUs (Intel Xeon).", "Together these used 18 vCPU-minutes."]}}